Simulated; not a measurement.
{"step": "Mo(NH2)F* → MoF* + NH2*", "face": "β-Mo₂N(001)", "about": "Part of a network of reactions for the thermal atomic layer deposition of Mo2N on itself. The slab was cut from the crystal at rev-vdW-DF2's lattice (a = 4.244, c = 7.987 Å), and is 10.3 Å thick, with its lowest 67% of atoms held and Mo and N outermost. In rev-vdW-DF2 it had the lowest surface energy of 12 endings with the film's own formula, of 8 low-index faces that aren't polar, each in its smallest cell. In rev-vdW-DF2's tests of this slab with Cl, CO and an adatom, a finer k-mesh than the energies' moved an energy of adsorption by up to 0.03 eV (1.3%), a wider cell (where the site was the same) by 0.01 eV (0.4%), and more held layers by 0.01 eV (0.6%), where the percentages are of those energies' mean size. In rev-vdW-DF2 3.5% of the bulk crystal's phonon modes are imaginary, down to 125i cm⁻¹, so it may distort, though this slab didn't. By that functional's static energies this ending would take up more N wherever the film is stable, so a lone fragment here binds to a face that would probably be partly covered. Vibrations are taken on a rigid slab, so by the reduced mass the stretch of a bond to one of its N, other than H's, can be a quarter or more too low. The film is taken to be this form of the crystal, though it may grow in another, or be amorphous.", "method": "Plane-wave PAW DFT in our DFT code. rev-vdW-DF2 made the structures and vibrations, from starts that learned potentials proposed, and r²SCAN+rVV10, optB88-vdW and RPBE are single points on those structures. optB88-vdW is close kin to rev-vdW-DF2, so their agreement shows little, and RPBE has no dispersion, so it binds large fragments too weakly. A star marks what is adsorbed. Each fragment is alone in its cell on a clean face, where a film that grows is crowded and rough. Energies are electronic, with no zero-point energy unless they say so. The slab is Mo72N36, with its lowest 72 atoms held, in a cell of 1.08 nm² by 27.5 Å, with a dipole correction. Its k-mesh is 2×2 shifted for structures and 3×3 shifted for energies, which are extrapolated from a Gaussian smearing of 0.2 eV. Each energy had a search for lower electronic states. rev-vdW-DF2's also tested for a magnet, and the other methods have spin only where it found one. Wavenumbers are with the slab held still, so by the reduced mass the stretch of a bond to one of its atoms is too low, by up to about half where that atom is much the lighter. Reactants and products are each at their lowest found, and apart, from runs that aren't among those timed here. Atoms count as bonded within 1.22 times the sum of their covalent radii plus 0.1 Å, and hollows of different stacking aren't told apart.", "search": "The learned potential PET-MAD began 18 scans and 40 guesses with the bonds half made, and refined the lowest, which it also tried at 24 other places. Another learned potential climbed from 32 copies of the lowest tops. DFT tried 2 of the lowest paths, and a lower one may exist. Moves between sites and conformers are taken to be faster than the step. One calculator jumped between all these structures, which is the likely cause of any warning on its trajectory's energy.", "known_errors": ["Against 15 barriers of small molecules on Ru, Rh, Ir and NiAl, derived from measurements (three are those of functionals that match molecular beams, one of them RPBE), the mean absolute error was 0.41 eV (46% of the mean size) in rev-vdW-DF2, 0.50 (55%) in r²SCAN+rVV10, 0.35 (39%) in optB88-vdW and 0.16 (18%) in RPBE. On average rev-vdW-DF2 put the 7 from the gas 0.56 eV (77%) too low, the 5 splittings on the surface 0.29 eV (31%) too low and the 3 recombinations 0.28 eV (22%) too high. In rev-vdW-DF2, 29 differences between them of over 0.2 eV (0.87 on average) were 58% off, and 86% had the right sign. So rev-vdW-DF2 missed our pass mark (0.2 eV and 25%, with differences under 50% off and 85% right in sign). RPBE met it. Trends between faces are barely tested. No measured case had a halogen, a precursor or a large ligand, or was on Mo or a silicide.", "In all 26 whole reactions that were checked against tabulated enthalpies (of metal halides, carbonyls and RuO₄), all four methods put the way from the gaseous precursor to the film too far uphill, by a mean 1.6 to 1.9 eV a molecule (47% to 57% of the mean size). Their spread doesn't show this error, and how it's shared among the steps is unknown.", "A random 162 steps were searched again on PET-MAD alone, about three times as hard and from another seed. In rev-vdW-DF2 its top was over 0.1 eV lower (about 14% of a typical barrier) in 24, and that much higher in 11. Only 10 of the lower ones were converged saddles that lead to the products, and those were at most 0.5 eV lower.", "As a test of the program alone, VASP made r²SCAN+rVV10 single points on the same structures for 1099 steps of smaller fragments without spin. Its barriers differed from our DFT code's by a mean 0.004 eV (0.6% of their mean size), and by at most 0.03."], "outcome": "The top is a saddle that was converged on DFT's forces, with a negative curvature along its mode. DFT relaxations from its two sides gave the structures before and after it. Those could stop at 0.05 eV/Å, so either may be a shelf and no true minimum.", "top_above_the_reactants_eV": {"rev-vdW-DF2": 1.0, "r²SCAN+rVV10": 1.06, "optB88-vdW": 1.06, "RPBE": 0.87, "range": "0.19 eV, 19% of their mean size (0.06 eV without RPBE)"}, "reaction_energy_eV": {"rev-vdW-DF2": 0.51, "r²SCAN+rVV10": 0.6, "optB88-vdW": 0.57, "RPBE": 0.42, "range": "0.18 eV, 34% of their mean size (0.09 eV without RPBE)", "signs": "agree"}, "rates": {"about": "By transition-state theory, at kT/h over the highest in free energy of the top and the two sides, with no tunnelling, diffusion or count of equivalent paths. Where two fragments meet, a constant is per site, and is to be multiplied by both coverages. The adsorbate's atoms vibrate harmonically on a rigid slab, with imaginary modes and those under 50 cm⁻¹ raised to that, which understates the entropy of what is loosely bound.", "°C": [200, 300, 400], "forward": {"rev-vdW-DF2_zero_point_change_to_the_top_eV": -0.05, "rev-vdW-DF2_prefactor_over_the_top_at_300_°C_per_s": "4.8e+13", "log10_rate_constant_per_s": {"rev-vdW-DF2": [3.5, 5.3, 6.6], "r²SCAN+rVV10": [2.8, 4.8, 6.2], "optB88-vdW": [2.8, 4.8, 6.2], "RPBE": [4.9, 6.5, 7.6], "range": [2.1, 1.7, 1.4], "range_without_RPBE": [0.7, 0.5, 0.4]}}, "backward": {"rev-vdW-DF2_zero_point_change_to_the_top_eV": -0.04, "rev-vdW-DF2_prefactor_over_the_top_at_300_°C_per_s": "6.8e+12", "log10_rate_constant_per_s": {"rev-vdW-DF2": [7.9, 8.8, 9.4], "r²SCAN+rVV10": [8.2, 9.1, 9.7], "optB88-vdW": [7.9, 8.8, 9.5], "RPBE": [8.4, 9.2, 9.8], "range": [0.5, 0.4, 0.4], "range_without_RPBE": [0.3, 0.3, 0.3]}}}, "in_rev-vdW-DF2": {"apart": {"Mo(NH2)F*": "Mo to 4 Mo; F to 1 Mo; N to 1 Mo", "MoF*": "Mo to 5 Mo", "NH2*": "N to 2 Mo"}, "along_the_path": {"before": {"eV_against_the_top_on_the_structures_mesh": -0.73, "parting_Mo1–N3_Å": 2.07, "bonded": "Mo to 4 Mo; N to 1 Mo"}, "top": {"eV_against_the_top_on_the_structures_mesh": 0.0, "parting_Mo1–N3_Å": 2.95, "bonded": "Mo to 5 Mo; N to 1 Mo"}, "after": {"eV_against_the_top_on_the_structures_mesh": -0.6, "parting_Mo1–N3_Å": 3.61, "bonded": "Mo to 5 Mo; N to 2 Mo"}}, "at_the_top": {"bonds_to_the_slab_Å": {"Mo1–Mo(s)": [2.47, 2.57, 2.6, 2.76, 3.37], "N3–Mo(s)": [2.04]}, "own_bonds_Å": {"Mo1–F2": 1.89, "N3–H4": 1.02, "N3–H5": 1.02}, "bader_charge_e": -0.45, "bader_charges_e": {"Mo1": 0.62, "F2": -0.66, "N3": -1.14, "H4": 0.36, "H5": 0.36}, "work_function_eV": {"clean": 4.15, "with_it": 4.59}, "d_band_centre_of_the_bonded_atoms_when_clean_eV": -0.33, "largest_move_of_a_slab_atom_Å": 0.16, "wavenumbers_cm-1": "160i 69 72 148 164 173 182 444 493 534 610 659 1489 3359 3458", "structure_Å": "Mo1 0.00 0.00 1.30; F2 0.09 0.12 3.19; N3 -2.29 -1.82 1.69; H4 -2.75 -1.07 2.21; H5 -1.98 -2.55 2.33; Mo(s) -0.04 -0.07 -2.07; Mo(s) 1.41 1.33 -0.23; Mo(s) -1.64 -1.61 -0.23; Mo(s) 1.34 -1.62 -0.22; Mo(s) -1.52 1.39 -0.24"}}, "run_times": ["a search for a fragment's poses with the learned potential PET-MAD (113 atoms): 716 s on 16 vCPUs (Intel Xeon).", "a search for a step's saddles with the learned potential PET-MAD (113 atoms): 650 s on 16 vCPUs (AMD EPYC).", "rev-vdW-DF2 search for a saddle and its ends in our DFT code, with the learned potential PET-MAD choosing the steps (113 atoms): 1,502 s on 16 vCPUs (Intel Xeon).", "rev-vdW-DF2 relaxation of a slab in our DFT code (108 atoms): 56 s on 16 vCPUs (AMD EPYC).", "rev-vdW-DF2 single point on a slab in our DFT code, with a search for lower electronic states, 3 runs (108 to 113 atoms): 31 to 1,487 s each on 16 vCPUs (AMD EPYC, Intel Xeon).", "r²SCAN+rVV10 single point on a slab in our DFT code, with a search for lower electronic states, 2 runs (108 to 113 atoms): 227 to 463 s each on 16 vCPUs (AMD EPYC, Intel Xeon).", "optB88-vdW single point on a slab in our DFT code, with a search for lower electronic states, 2 runs (108 to 113 atoms): 92 to 95 s each on 16 vCPUs (AMD EPYC, Intel Xeon).", "RPBE single point on a slab in our DFT code, with a search for lower electronic states, 2 runs (108 to 113 atoms): 122 to 128 s each on 16 vCPUs (Intel Xeon).", "searches for saddles and their ends with a learned potential, and not DFT (113 atoms): 27 s on one shared H100.", "rev-vdW-DF2 force constants of an adsorbate by finite differences in our DFT code (113 atoms): 614 s on 16 vCPUs (AMD EPYC)."]}